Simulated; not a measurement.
{"material": "rock-salt MgO with 1 Ti for Mg and 2 Li for Mg in 16 formula units, in the lowest arrangement found, stress-free", "wanted": "its permittivity, soft modes and gap, as a capacitor's dielectric", "series": ["rock-salt MgO with 1 Ti for Mg in 16 formula units, made neutral, in the lowest arrangement found, stress-free: what makes it neutral changes", "rock-salt MgO with 1 M for Mg and 2 Li for Mg in 16 formula units, in the lowest arrangement found, stress-free: M changes", "rock-salt MgO with n times 1 Ti for Mg and 2 Li for Mg, in the lowest arrangement found, stress-free: the share changes"], "method": "Plane-wave PAW DFT in VASP 6.6.1 (a patched build, r10), at 0 K and without spin, in a neutral periodic cell, Mg₁₃TiLi₂O₁₆. It has a cutoff of 600 eV, mostly the GW potentials, a correction for Pulay stress, and 16 k-points, moved a quarter of a step off Γ. The learned potential PET-MAD relaxed all 7 distinct arrangements of the added and missing atoms. It then searched for distortions from 188 shaken starts, and PBEsol relaxed its lowest 3 minima and went on from the lowest. The arrangements had two searches, of which the second and longer favoured symmetric ones, and replaced the first only if PBEsol put it 3 meV per formula unit lower. Each functional relaxed the atoms and the lattice itself, and went on downhill wherever a vibration at Γ was unstable, alone or with a strain, whose stiffness was taken from the learned potential. So only distortions with this cell's period were tried. Force constants are by central differences: along all 93 directions in PBEsol, and along the soft and polar ones (10 in r²SCAN+rVV10 and 10 in the LDA) in the others, with PBEsol's between the rest. Optical permittivities and Born charges are by perturbation theory, which VASP doesn't have for meta-GGAs. So each permittivity that is labelled r²SCAN+rVV10 has that functional's structure and forces, but PBEsol's optical part and Born charges on that structure. For fields of 1 MV/cm, the atoms are relaxed at fixed strain under the field's forces on their zero-field Born charges, with the symmetry that the field leaves. Gaps are on a finer mesh through Γ. A hybrid's is for the r²SCAN+rVV10 structure, as PBEsol's gap there plus the hybrid's change from it on a coarse mesh. The dielectric-dependent hybrid is PBE0 with its share of exact exchange set to 1 over PBEsol's mean optical permittivity there.", "definitions": "Permittivities are relative and at fixed strain, for one domain with classical ions at 0 K, and have no part from moving walls, hopping defects or carriers. a, b and c are the conventional axes of the ideal rock-salt structure, as this cell deforms them. Where it shears them, values along a, b and c are along the three perpendicular directions that lie nearest to them. A mean is a third of the trace. A numerical range is for every force constant being 0.1 eV/Å² stiffer or softer, and a permittivity is given as over a value where a direction that carries a dipole is too flat to resolve. The permittivity between two fields is the change in electric displacement over the change in field, each applied to the relaxed cell. An axis's soft mode is the lowest transverse vibration that gives at least a tenth of the ions' permittivity along it, or else the one that gives most. Where several give about a tenth, a slight change in the forces can change which that is. A negative frequency is an imaginary one. A polar distortion is one that allows a polarisation which the ions on their ideal sites wouldn't, and may be only a dopant's off-centring. Shifts are from the nearest ideal sites, less the anions' mean shift. Their polarisation has no part from the electrons, and includes that of the atoms that move around a dopant or vacancy, which isn't ferroelectricity. Space groups hold within 0.012 Å, and coordinations are Hoppe's effective ones. A cell's framework is the bonds of the cations on Mg's sites, up to 1.3 times each one's mean length. The cell counts as its phase while it keeps most of the ideal framework's bonds, gains few others, and keeps roughly its shape, so it may be tilted, distorted, or rebuilt around a dopant.", "known_errors": ["Against measurements, where the first method is judged by marks that were set beforehand. In these checks alone, a cell with any polar distortion counts as having a 1/ε of 0, since none of the measured crystals is ferroelectric.", "1/ε of rock-salt oxides at room temperature, in r²SCAN+rVV10, PBEsol and the LDA: 4 values are off by a mean 20%, 32% and 29%, or with signs −18%, −32% and −27% (mark 20%). That passes.", "1/ε between undoped oxides or their axes, in r²SCAN+rVV10, PBEsol and the LDA: 20 changes are off by 23%, 24% and 26% of their mean size (mark 50%); the sign is right in 20, 20 and 20 of 20 (mark 80%). That passes. Scored again afterwards, with each polar cell's own permittivity: 20 changes are off by 24%, 26% and 26% of their mean size; the sign is right in 20, 19 and 20 of 20.", "1/ε with doping or alloying, in rutile, perovskites and MgO, where Al in rutile has only a sign, in r²SCAN+rVV10, PBEsol and the LDA: 7 changes are off by 132%, 122% and 136% of their mean size (mark 50%); the sign is right in 8, 5 and 7 of 10 (mark 80%). That misses. Scored again afterwards, with each polar cell's own permittivity: 7 changes are off by 62%, 72% and 63% of their mean size; the sign is right in 8, 6 and 7 of 10.", "The permittivity in a field has no check against measurements for such oxides.", "Undoped oxides' soft modes at room temperature, in r²SCAN+rVV10, PBEsol and the LDA: 11 values are off by a mean 17%, 27% and 15%, or with signs −14%, −27% and −9% (mark 15%). That misses.", "Undoped oxides' lattice constants at room temperature, in r²SCAN+rVV10, PBEsol and the LDA: 12 values are off by a mean 0.2%, 0.3% and 1.2%, or with signs −0.2%, −0.3% and −1.2% (mark 0.5%). That passes.", "Undoped oxides' optical permittivity, which for the first method is PBEsol's on its structure, in r²SCAN+rVV10, PBEsol and the LDA: 7 values are off by a mean 15%, 16% and 15%, or with signs 15%, 16% and 15% (mark 10%). That misses.", "Undoped oxides' gaps, mostly optical ones, in HSE06, the dielectric-dependent hybrid, r²SCAN+rVV10, PBEsol and the LDA: 18 values are off by a mean 8%, 6%, 29%, 42% and 40%, or with signs −2.6%, 3.0%, −29%, −42% and −40% (mark 10%); 11 changes are off by 38%, 20%, 38%, 48% and 43% of their mean size (mark 50%); the sign is right in 10, 11, 10, 9 and 10 of 11 (mark 80%). That passes.", "Measured films of about Mg₁₃Be₃O₁₆ have a permittivity of 18 (Lee and others), nearly twice MgO's, which this method misses: r²SCAN+rVV10 gives about 9.6, against MgO's 9.5.", "A finer k-mesh moved a soft mode's force constant by up to 0.1 eV/Å² in rutile, anatase and SrTiO₃, which is about 3% of a permittivity of 100, and 30% of one of 1,000. Equivalent axes can differ by as much. Four cases were repeated whole on finer meshes, which moved their gaps by under 1%.", "In the first 63 repeats in Quantum ESPRESSO, with other potentials, PBEsol's 1/ε differed by a median 3%. Soft crystals differed more: KTaO₃'s permittivity was about 330 here and 2,500 there, and BaO's 109 and 75.", "A doped cell is one arrangement, and not an average over them. So the arrangement, and the cell's shape, can decide the sign of a change, and of a trend with the share.", "The learned potential slightly favours polar forms. Of the first 135 cells that were searched again from another seed, two ended lower, by 1 and 4 meV per formula unit. "], "static_permittivity_along_a_b_c": {"r²SCAN+rVV10": [12.7, 12.7, 12.7], "PBEsol": [13.7, 13.7, 13.6], "LDA": [12.8, 12.8, 12.5]}, "mean_static_permittivity": {"r²SCAN+rVV10": 12.7, "PBEsol": 13.7, "LDA": 12.7}, "optical_permittivity_along_a_b_c": {"PBEsol on the r²SCAN+rVV10 structure": [3.46, 3.46, 3.47], "PBEsol": [3.48, 3.48, 3.48], "LDA": [3.43, 3.43, 3.43]}, "along b (the most polarisable axis in PBEsol)": {"static_permittivity's_numerical_range": {"r²SCAN+rVV10": [12.5, 12.8], "PBEsol": [13.5, 13.9], "LDA": [12.6, 13.0]}, "permittivity_between_fields_of_±1_MV_per_cm": {"r²SCAN+rVV10": 12.7, "PBEsol": 13.7, "LDA": 12.8}, "polarisation_gained_in_each_field_uC_per_cm2": {"r²SCAN+rVV10": [1.03, 1.03], "PBEsol": [1.13, 1.13], "LDA": [1.05, 1.05]}, "energy_stored_in_each_field_J_per_cm3": {"r²SCAN+rVV10": [0.52, 0.52], "PBEsol": [0.56, 0.56], "LDA": [0.52, 0.52]}}, "soft_mode_along_a_b_c_per_cm": {"r²SCAN+rVV10": [276, 276, 263], "PBEsol": [261, 261, 249], "LDA": [270, 270, 263]}, "its_share_of_the_ions'_permittivity": {"r²SCAN+rVV10": [0.12, 0.12, 0.13], "PBEsol": [0.18, 0.18, 0.15], "LDA": [0.11, 0.11, 0.11]}, "the_cell's_lowest_and_highest_optical_vibration_per_cm": {"PBEsol": [204, 652]}, "gap_eV": {"r²SCAN+rVV10": 3.52, "PBEsol": 3.14, "LDA": 3.13, "HSE06": 4.88, "dielectric-dependent hybrid": 6.05}, "dielectric-dependent_hybrid's_share_of_exact_exchange": 0.288, "space_group": {"r²SCAN+rVV10": "I4/mmm", "PBEsol": "I4/mmm", "LDA": "I4/mmm"}, "a_b_c_A": {"r²SCAN+rVV10": [4.194, 4.194, 4.157], "PBEsol": [4.215, 4.215, 4.177], "LDA": [4.165, 4.165, 4.129]}, "angles_deg": {"r²SCAN+rVV10": [90.0, 90.0, 90.0], "PBEsol": [90.0, 90.0, 90.0], "LDA": [90.0, 90.0, 90.0]}, "volume_per_formula_unit_A3": {"r²SCAN+rVV10": 18.28, "PBEsol": 18.55, "LDA": 17.91}, "mean_polar_shift_of_Mg_along_a_b_c_A": {"r²SCAN+rVV10": [0.0, 0.0, 0.0], "PBEsol": [0.0, 0.0, 0.0], "LDA": [0.0, 0.0, 0.0]}, "what_explains_them_in_r²SCAN+rVV10": {"by_element": {"Li": {"mean_bond_A": 2.142, "shortest_bond_A": 2.078, "coordination": 5.8, "largest_shift_A": 0.0, "mean_PBEsol_born_charge_along_a_b_c_e": [1.21, 1.21, 1.06]}, "Mg": {"mean_bond_A": 2.087, "shortest_bond_A": 2.023, "coordination": 5.9, "largest_shift_A": 0.08, "mean_PBEsol_born_charge_along_a_b_c_e": [1.96, 1.96, 2.02]}, "Ti": {"mean_bond_A": 1.969, "shortest_bond_A": 1.96, "coordination": 6.0, "largest_shift_A": 0.0, "mean_PBEsol_born_charge_along_a_b_c_e": [4.7, 4.7, 4.87]}, "O": {"largest_shift_A": 0.14, "mean_PBEsol_born_charge_along_a_b_c_e": [-2.04, -2.04, -2.08]}}, "framework's_bonds": {"ideal": 96, "lost": 0, "new": 0}, "valence_edge": {"over_the_mean_potential_at_the_oxygen_cores_eV": 121.63, "elements'_shares": {"O": 0.98}}, "conduction_edge": {"over_the_mean_potential_at_the_oxygen_cores_eV": 125.14, "elements'_shares": {"Ti": 0.86, "O": 0.13}}}, "changes": {"from": "rock-salt MgO, stress-free", "1000 over the mean static permittivity": {"r²SCAN+rVV10": -26.8, "PBEsol": -25.9, "LDA": -27.5, "methods_agree_on_the_sign": "yes"}, "the permittivity between fields of ±1 MV/cm along the most polarisable axis": {"r²SCAN+rVV10": 3.23, "PBEsol": 3.6, "LDA": 3.4, "methods_agree_on_the_sign": "yes"}, "the gap, in eV": {"r²SCAN+rVV10": -2.23, "PBEsol": -1.51, "LDA": -1.91, "HSE06": -1.78, "dielectric-dependent hybrid": -2.06, "methods_agree_on_the_sign": "yes"}}, "r²SCAN+rVV10_structure": {"cell_A": [[4.194, 4.194, 4.157], [4.194, 4.194, -4.157], [-4.194, 4.194, -4.157]], "fractional_positions": {"Li": "0.2500 0.0000 0.7500; 0.7500 0.5000 0.7500", "Mg": "0.9961 0.2461 0.2500; 0.9962 0.0127 0.9912; 0.2450 0.2462 0.9912; 0.9961 0.7539 0.7423; 0.9962 0.4950 0.5088; 0.5039 0.2461 0.7577; 0.2550 0.7538 0.5088; 0.5038 0.9873 0.5088; 0.7500 0.0000 0.2500; 0.7627 0.2462 0.5088; 0.5039 0.7539 0.2500; 0.5038 0.5050 0.9912; 0.7373 0.7538 0.9912", "Ti": "0.2500 0.5000 0.2500", "O": "0.9938 0.0000 0.4938; 0.0000 0.2500 0.7500; 0.0163 0.5000 0.0163; 0.5062 0.0000 0.0062; 0.2500 0.0000 0.2500; 0.4837 0.5000 0.4837; 0.0108 0.7392 0.2500; 0.2500 0.5000 0.7500; 0.2500 0.2663 0.4837; 0.4892 0.2608 0.2500; 0.7500 0.0000 0.7500; 0.5000 0.7500 0.7500; 0.2500 0.7337 0.0163; 0.7500 0.5000 0.2500; 0.7500 0.2438 0.0062; 0.7500 0.7562 0.4938"}}, "run_times": ["a search with the learned potential PET-MAD (32 atoms): 96 s on 16 vCPUs (AMD EPYC).", "a search with the learned potential PET-MAD (32 atoms): 144 s on 32 vCPUs (Intel Xeon).", "PBEsol relaxation in VASP, 4 runs (32 atoms): 68 to 128 s each on 32 vCPUs (AMD EPYC, Intel Xeon).", "PBEsol forces on displaced atoms in VASP, 2 runs (32 atoms): 352 to 539 s each on 32 vCPUs (AMD EPYC, Intel Xeon).", "r²SCAN+rVV10 relaxation in VASP (32 atoms): 432 s on 32 vCPUs (AMD EPYC).", "PBEsol permittivity and Born charges by perturbation theory in VASP, 2 runs (32 atoms): 581 to 585 s each on 32 vCPUs (Intel Xeon).", "r²SCAN+rVV10 forces on displaced atoms in VASP, 3 runs (32 atoms): 431 to 450 s each on 32 vCPUs (Intel Xeon).", "r²SCAN+rVV10 relaxation under constant forces in VASP (32 atoms): 465 s on 32 vCPUs (AMD EPYC).", "r²SCAN+rVV10 levels on a fine mesh in VASP (32 atoms): 193 s on 32 vCPUs (AMD EPYC).", "PBEsol relaxation under constant forces in VASP (32 atoms): 82 s on 32 vCPUs (Intel Xeon).", "PBEsol levels on a fine mesh in VASP, 2 runs (32 atoms): 113 to 118 s each on 32 vCPUs (Intel Xeon).", "LDA relaxation in VASP (32 atoms): 106 s on 32 vCPUs (Intel Xeon).", "LDA forces on displaced atoms in VASP, 2 runs (32 atoms): 87 to 241 s each on 32 vCPUs (AMD EPYC).", "LDA permittivity and Born charges by perturbation theory in VASP (32 atoms): 420 s on 32 vCPUs (AMD EPYC).", "LDA relaxation under constant forces in VASP (32 atoms): 93 s on 32 vCPUs (Intel Xeon).", "LDA levels on a fine mesh in VASP (32 atoms): 87 s on 32 vCPUs (Intel Xeon).", "HSE06 single point in VASP (32 atoms): 536 s on 32 vCPUs (Intel Xeon).", "dielectric-dependent hybrid single point in VASP (32 atoms): 673 s on 32 vCPUs (Intel Xeon)."]}